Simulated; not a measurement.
{"formula": "TaCoAs", "space_group": "Pnma", "property": "electric field gradients and quadrupole couplings", "method": {"name": "r²SCAN", "program": "dft", "known_error": "In our tests on 74 crystals, none a known magnet or with a U, 83 quadrupole couplings lay typically 10% from the measured ones, but small ones can be far off, and in four salts with nearly degenerate d orbitals Fe's Mössbauer splittings were mostly 1.6 to 3 times too large."}, "notes": ["The gradients are for atoms at rest. Vzz is the tensor's principal value of largest size. A coupling is the size of eQVzz/h, for the isotope's tabulated quadrupole moment Q (Stone, IAEA, INDC(NDS)-0833, 2021).", "Spin–orbit coupling is left out, which can move the gradients at and beside Ta. In our tests it moved some heavy elements' by next to nothing, and Bi's in Bi₂Se₃ by over half.", "The gradients are those of the magnetic state, whose order, uneven filling of the orbitals or slight distortion can give a site a gradient or an asymmetry that the structure's symmetry forbids. Where it makes a site's atoms differ, the largest is given. An NQR line leaves out the hyperfine field of that order, which would split it.", "The remaining notes are on the crystal's structure and ground state.", "r²SCAN puts the magnetic metals Cr, Fe and Co too low in energy beside many of their compounds, so one that has been made can seem unstable, most of all where that element is among its competing phases.", "r²SCAN can give a metal moments that are too large, or that the real one lacks, and can choose the wrong order."], "caution": "Some of these results are doubtful; see the notes after them.", "values": {"sites": {"Ta": {"Vzz_1e21_V_per_m2": -9.33, "asymmetry": 0.8, "isotope": "181Ta", "quadrupole_coupling_size_MHz": 715, "highest_NQR_line_MHz": 143}, "Co": {"Vzz_1e21_V_per_m2": 1.64, "asymmetry": 0.17, "isotope": "59Co", "quadrupole_coupling_size_MHz": 16.7, "highest_NQR_line_MHz": 3.56}, "As": {"Vzz_1e21_V_per_m2": 3.15, "asymmetry": 0.2, "Vzz_axis": "towards a neighbouring Co", "isotope": "75As", "quadrupole_coupling_size_MHz": 23.7, "highest_NQR_line_MHz": 11.9}}}, "structure": {"cell": {"a": 6.269, "b": 3.695, "c": 7.139}, "sites": [["Ta", "4c", 0.0202, 0.25, 0.169], ["Co", "4c", 0.1476, 0.25, 0.5675], ["As", "4c", 0.281, 0.25, 0.878]], "relaxed_in": "r²SCAN", "starting_structure": "a calculated one from the Materials Project"}, "ground_state": {"method": "r²SCAN", "program": "dft", "energy_above_hull_meV_per_atom": 64, "magnetic_order": "ferromagnetic"}, "notes_on_the_results": {"notes": ["By Löwdin's projections, As's p orbital along the axis of Vzz holds 1.24 electrons, and the two across it 1.27 each on average. These counts move charge from anions to cations, so they compare only between sites with like neighbours, and to about 0.03 electron. In our tests an imbalance of under 0.2 electron followed the gradient poorly.", "At Ta and Co, a coarser mesh of k-points may change the gradient by up to a quarter, or by 0.04 × 10²¹ V/m² where it is small.", "Where the asymmetry is near 1, Vzz's sign and axis say little."]}, "run_times": {"this_property": ["r²SCAN single point with electric field gradients, 2 runs (12 atoms, spin-polarised): 25 s (540 k-points) and 2.5 min (1,120 k-points) on 16 vCPUs.", "r²SCAN single point (12 atoms, 512 k-points, spin-polarised): 47 s on 16 vCPUs (AMD EPYC).", "Together these used 60 vCPU-minutes."]}}